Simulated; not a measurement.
{"formula": "C14H14FNO2", "space_group": "P-1", "property": "electric field gradients and quadrupole couplings", "method": {"name": "r²SCAN+rVV10", "program": "dft", "known_error": "In our tests on 74 crystals, 83 quadrupole couplings of various elements lay typically 10% from the measured ones, and within 25% four times in five, though small ones can be far off."}, "notes": ["The gradients are for atoms at rest. Vzz is the tensor's principal value of largest size. A coupling is the size of eQVzz/h, for the isotope's tabulated quadrupole moment Q (Stone, IAEA, INDC(NDS)-0833, 2021). A site's number counts its element's sites in the structure's order.", "Our tests had no ²H, and no ¹⁴N in a molecule. Where water or a CH₃, NH₃ or NH₄ group turns, a measured coupling is an average, and can be far smaller.", "The remaining notes are on the crystal's structure and ground state.", "In a crystal of molecules, the gap in r²SCAN+rVV10 was typically 35 to 45% narrower than by G₀W₀ in our tests."], "caution": "Some of these results are doubtful; see the notes after them.", "values": {"sites": {"C1": {"Vzz_1e21_V_per_m2": 2.35, "asymmetry": 0.29}, "C2": {"Vzz_1e21_V_per_m2": -2.36, "asymmetry": 0.79}, "C3": {"Vzz_1e21_V_per_m2": 3.83, "asymmetry": 0.85}, "C4": {"Vzz_1e21_V_per_m2": -4.18, "asymmetry": 0.9}, "C5": {"Vzz_1e21_V_per_m2": 2.9, "asymmetry": 0.26}, "C6": {"Vzz_1e21_V_per_m2": 3.05, "asymmetry": 0.12}, "C7": {"Vzz_1e21_V_per_m2": 2.84, "asymmetry": 0.12}, "C8": {"Vzz_1e21_V_per_m2": 0.89, "asymmetry": 0.68}, "C9": {"Vzz_1e21_V_per_m2": 0.88, "asymmetry": 0.53}, "C10": {"Vzz_1e21_V_per_m2": 3.82, "asymmetry": 0.84}, "C11": {"Vzz_1e21_V_per_m2": -0.71, "asymmetry": 0.16}, "C12": {"Vzz_1e21_V_per_m2": -0.82, "asymmetry": 0.73}, "C13": {"Vzz_1e21_V_per_m2": -0.41, "asymmetry": 0.84}, "C14": {"Vzz_1e21_V_per_m2": 1.24, "asymmetry": 0.67}, "H1": {"Vzz_1e21_V_per_m2": 2.82, "asymmetry": 0.07, "isotope": "2H", "quadrupole_coupling_size_MHz": 0.195, "highest_NQR_line_MHz": 0.149}, "H2": {"Vzz_1e21_V_per_m2": 2.73, "asymmetry": 0.03, "isotope": "2H", "quadrupole_coupling_size_MHz": 0.189, "highest_NQR_line_MHz": 0.143}, "H3": {"Vzz_1e21_V_per_m2": 2.82, "asymmetry": 0.06, "isotope": "2H", "quadrupole_coupling_size_MHz": 0.195, "highest_NQR_line_MHz": 0.149}, "H4": {"Vzz_1e21_V_per_m2": 2.55, "asymmetry": 0.01, "isotope": "2H", "quadrupole_coupling_size_MHz": 0.176, "highest_NQR_line_MHz": 0.133}, "H5": {"Vzz_1e21_V_per_m2": 2.9, "asymmetry": 0.07, "isotope": "2H", "quadrupole_coupling_size_MHz": 0.2, "highest_NQR_line_MHz": 0.153}, "H6": {"Vzz_1e21_V_per_m2": 2.74, "asymmetry": 0.02, "isotope": "2H", "quadrupole_coupling_size_MHz": 0.189, "highest_NQR_line_MHz": 0.143}, "H7": {"Vzz_1e21_V_per_m2": 2.77, "asymmetry": 0.02, "isotope": "2H", "quadrupole_coupling_size_MHz": 0.191, "highest_NQR_line_MHz": 0.144}, "H8": {"Vzz_1e21_V_per_m2": 2.78, "asymmetry": 0.07, "isotope": "2H", "quadrupole_coupling_size_MHz": 0.192, "highest_NQR_line_MHz": 0.147}, "H9": {"Vzz_1e21_V_per_m2": 2.73, "asymmetry": 0.02, "isotope": "2H", "quadrupole_coupling_size_MHz": 0.189, "highest_NQR_line_MHz": 0.143}, "H10": {"Vzz_1e21_V_per_m2": 2.75, "asymmetry": 0.03, "isotope": "2H", "quadrupole_coupling_size_MHz": 0.19, "highest_NQR_line_MHz": 0.144}, "H11": {"Vzz_1e21_V_per_m2": 2.77, "asymmetry": 0.01, "isotope": "2H", "quadrupole_coupling_size_MHz": 0.191, "highest_NQR_line_MHz": 0.144}, "H12": {"Vzz_1e21_V_per_m2": 2.72, "asymmetry": 0.02, "isotope": "2H", "quadrupole_coupling_size_MHz": 0.188, "highest_NQR_line_MHz": 0.142}, "H13": {"Vzz_1e21_V_per_m2": 2.65, "asymmetry": 0.04, "isotope": "2H", "quadrupole_coupling_size_MHz": 0.183, "highest_NQR_line_MHz": 0.139}, "H14": {"Vzz_1e21_V_per_m2": 2.7, "asymmetry": 0.01, "isotope": "2H", "quadrupole_coupling_size_MHz": 0.187, "highest_NQR_line_MHz": 0.141}, "O1": {"Vzz_1e21_V_per_m2": -15.2, "asymmetry": 0.03, "isotope": "17O", "quadrupole_coupling_size_MHz": 9.43, "highest_NQR_line_MHz": 2.83}, "O2": {"Vzz_1e21_V_per_m2": -15.4, "asymmetry": 0.04, "isotope": "17O", "quadrupole_coupling_size_MHz": 9.51, "highest_NQR_line_MHz": 2.85}, "N": {"Vzz_1e21_V_per_m2": -6.63, "asymmetry": 0.33, "Vzz_axis": "at 88° to its shortest bond (to C)", "isotope": "14N", "quadrupole_coupling_size_MHz": 3.28, "highest_NQR_line_MHz": 2.73}, "F": {"Vzz_1e21_V_per_m2": 27.7, "asymmetry": 0.17}}}, "structure": {"cell": {"a": 7.958, "b": 8.083, "c": 8.802, "alpha": 98.69, "beta": 91.23, "gamma": 97.81}, "sites": [["C", "2i", -0.0113, 0.2452, 0.427], ["C", "2i", 0.0318, 0.9988, 0.2457], ["C", "2i", 0.0862, 0.701, 0.1712], ["C", "2i", 0.083, 0.1181, 0.3752], ["C", "2i", 0.1214, 0.9955, 0.8307], ["C", "2i", 0.1634, 0.7496, 0.6517], ["C", "2i", 0.2196, 0.8705, 0.7788], ["C", "2i", 0.2296, 0.6194, 0.0952], ["C", "2i", 0.2494, 0.4465, 0.137], ["C", "2i", 0.3044, 0.9188, 0.1524], ["C", "2i", 0.3483, 0.4575, 0.2892], ["C", "2i", 0.3837, 0.7587, 0.1286], ["C", "2i", 0.4839, 0.4256, 0.7067], ["C", "2i", 0.4841, 0.753, 0.2796], ["H", "2i", 0.0343, 0.3351, 0.5284], ["H", "2i", 0.1234, 0.3735, 0.1392], ["H", "2i", 0.1628, 0.0896, 0.9304], ["H", "2i", 0.1933, 0.6024, 0.972], ["H", "2i", 0.2391, 0.6506, 0.6136], ["H", "2i", 0.2721, 0.5063, 0.3838], ["H", "2i", 0.3156, 0.3786, 0.045], ["H", "2i", 0.3417, 0.87, 0.8353], ["H", "2i", 0.3691, 0.3308, 0.306], ["H", "2i", 0.3978, 0.1602, 0.7147], ["H", "2i", 0.4108, 0.4219, 0.5994], ["H", "2i", 0.4054, 0.4726, 0.8002], ["H", "2i", 0.4113, 0.799, 0.3781], ["H", "2i", 0.4696, 0.7607, 0.0337], ["O", "2i", 0.051, 0.3662, 0.7968], ["O", "2i", 0.3681, 0.0621, 0.1452], ["N", "2i", 0.1368, 0.8761, 0.1934], ["F", "2i", 0.2279, 0.1078, 0.452]], "relaxed_in": "r²SCAN+rVV10", "starting_structure": "a measured one from the Crystallography Open Database"}, "ground_state": {"method": "r²SCAN+rVV10", "program": "dft", "energy_above_hull_meV_per_atom": 187, "magnetic_order": "none"}, "notes_on_the_results": {"notes": ["By Löwdin's projections, N's p orbital along the axis of Vzz holds 1.54 electrons, and the two across it 1.20 each on average. These counts move charge from anions to cations, so they compare only between sites with like neighbours, and to about 0.03 electron. In our tests such counts followed large changes of a gradient, but not always those of about 10%.", "Where the asymmetry is near 1, Vzz's sign and axis say little.", "The remaining notes are on the crystal's structure and ground state.", "Its volume ends 6% smaller than in the measured structure from which it began. The calculation leaves out thermal and zero-point expansion."]}, "run_times": {"this_property": ["r²SCAN+rVV10 single point with electric field gradients (64 atoms, 80 k-points): 22 s on 16 vCPUs (AMD EPYC).", "r²SCAN+rVV10 single point (64 atoms, 80 k-points): 37 s on 16 vCPUs (AMD EPYC).", "Together these used 16 vCPU-minutes."]}}